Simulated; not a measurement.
{"formula": "Ba2PdZrO6", "space_group": "Fm-3m", "property": "effective masses", "method": {"name": "r²SCAN without spin–orbit coupling or phonons, as the bare bands' conductivity masses, averaged over each edge's carriers at 300 K", "program": "The DFT code and BoltzTraP2 26.3.1"}, "notes": ["The distance to the next band is the least at one k-point, among the states within 0.1 eV of the edge.", "The remaining notes are on the crystal's structure and ground state.", "In our tests on compounds of Rh, Ir, Pd, Pt or Au with oxygen or a halogen, the gap in r²SCAN was typically 30 to 50% narrower than HSE06's, which may itself be too wide."], "caution": "Some of these results are doubtful; see the notes after them.", "values": {"electron_mass_mₑ": 0.41, "electron_density_of_states_mass_mₑ": 3.9, "effective_density_of_conduction_states_at_300_K_per_cm3": 1.9e+20, "conduction_bottom_at": "X", "distance_to_the_next_conduction_band_eV": 0.0, "hole_mass_mₑ": 3.6, "hole_density_of_states_mass_mₑ": 13, "effective_density_of_valence_states_at_300_K_per_cm3": 1.2e+21, "valence_top_at": "X", "distance_to_the_next_valence_band_eV": 0.0}, "structure": {"cell": {"a": 8.191}, "sites": [["Ba", "8c", 0.25, 0.25, 0.25], ["Pd", "4a", 0, 0, 0], ["Zr", "4b", 0.5, 0.5, 0.5], ["O", "24e", 0.2458, 0, 0]], "relaxed_in": "r²SCAN", "starting_structure": "a calculated one from the Alexandria database"}, "ground_state": {"method": "r²SCAN", "program": "dft", "energy_above_hull_meV_per_atom": 9, "magnetic_order": "none"}, "notes_on_the_results": {"notes": ["Two bands meet at the valence top.", "The gap of these bands, 1.46 eV, is well under HSE06's with spin–orbit coupling, 2.77, so their edges may be other states than the real ones, or have other shapes."], "on_the_method": {"known_error": "We have no test on bands as narrow as its holes', whose masses depend strongly on the functional, and whose real carriers often hop as small polarons."}}, "run_times": {"this_property": ["r²SCAN single point with band energies, 3 runs (10 atoms, 4×4×4 k-mesh): from 5 s (bands at 1 k-point) to 25 s (bands at 116 k-points) on 4 vCPUs (AMD EPYC), summing to 43 s.", "r²SCAN single point with band energies, 4 runs (10 atoms, 4×4×4 k-mesh): from 11 s (bands at 239 k-points) to 14 s (bands at 320 k-points) on 16 vCPUs (AMD EPYC), summing to 49 s.", "BoltzTraP2, band interpolation and Boltzmann transport (10 atoms, 5 bands, 589 irreducible k-points): 19 s on 4 vCPUs (AMD EPYC).", "Together these used 17 vCPU-minutes."]}}